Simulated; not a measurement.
{"formula": "MgAu2", "space_group": "Cmcm", "property": "surface energy and work function", "of": {"face": "(0 1 0)", "terminations": ["Au, with Au at 0.08 Å beneath it as cut", "Mg, with Au at 0.25 Å beneath it as cut"]}, "method": {"name": "r²SCAN on a slab", "program": "dft", "known_error": "In our r²SCAN tests, work functions were 0.2 eV too low on average and up to 0.7 (37 faces of 16 crystals), and five elements' mean surface energies within 21% of measurement; compounds' are untested."}, "notes": ["The surface stress is rough: in our test on one face of a metal, it went from 0.8 to 1.9 N/m with the mesh and the thickness.", "The cut breaks 24.6 Au–Au (2.95 to 3.10 Å) and 24.6 Mg–Au (2.82 to 2.86 Å) bonds per nm², for the two new faces together.", "The slab's two sides differ, so its energy and stress are their means, and any pair of numbers is in the order of the terminations.", "The slab is bare and stoichiometric. A learned potential (PET-OMat) chose its cut and starting positions, from which r²SCAN relaxed it, with its middle held. A reconstruction may have been missed, and no other thickness was tried.", "The values leave out spin–orbit coupling."], "caution": "The crystal's structure or ground state is in some doubt; see the notes after the results.", "structure": {"cell": {"a": 3.897, "b": 12.834, "c": 4.171}, "sites": [["Mg", "4c", 0, 0.094, 0.25], ["Au", "4c", 0, 0.4255, 0.25], ["Au", "4c", 0, 0.7533, 0.25]], "relaxed_in": "r²SCAN", "starting_structure": "a calculated one from the Alexandria database", "slab": {"atoms": 12, "thickness_A": 12.8, "surface_cell": {"a": 3.9, "b": 4.17, "gamma": 90.0}}}, "values": {"mean_surface_energy_J_per_m2": 1.06, "work_function_eV": [4.82, 4.03], "mean_tensile_surface_stress_averaged_over_directions_N_per_m": 1.6, "outer_atoms_move_out_from_slab_middle_A": [{"Au": -0.1}, {"Mg": 0.05}]}, "ground_state": {"method": "r²SCAN", "program": "dft", "energy_above_hull_meV_per_atom": 4, "magnetic_order": "none"}, "notes_on_the_results": {"notes": ["Another cut of this face gives 1.13 J/m², as the mean of its two sides.", "The remaining notes are on the crystal's structure and ground state.", "The crystal's relaxation moved far from the starting structure."]}, "run_times": {"this_property": ["The learned potential PET-OMat, first guess at the structure, which DFT may not use (6 atoms): 8 s on 4 vCPUs (AMD EPYC).", "The learned potential PET-OMat, screening and relaxations of candidate slabs, 3 runs (at most 112 atoms): from 34 s (1 face) to 3.9 min (13 faces) on 16 vCPUs, summing to 5.2 min.", "r²SCAN relaxation in a fixed cell, 4 runs (cell with vacuum): from 8 s (12 atoms, 90 k-points, 4 steps) to 1.7 min (30 atoms, 35 k-points, 6 steps) on 16 vCPUs, summing to 3.1 min.", "r²SCAN single point, 7 runs: from 13 s (12 atoms, 1,100 k-points) to 1.8 min (30 atoms, 70 k-points, cell with vacuum) on 16 vCPUs, summing to 4.6 min.", "r²SCAN single point (12 atoms, 182 k-points, cell with vacuum): 54 s on 4 vCPUs (Intel Xeon).", "Together these used 3.5 vCPU-hours.", "These runs were for 4 cuts of its faces together."]}}